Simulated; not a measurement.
{"formula": "SrPt2Sb2", "space_group": "I4/mmm", "property": "Mössbauer parameters", "of": {"nucleus": "121Sb"}, "method": {"name": "r²SCAN", "program": "dft", "known_error": "In our tests its isomer shifts missed 16 measured ones by 0.5 mm/s on average, and its quadrupole couplings missed 83 measured ones of various elements, three of them Sb's, by 10% in the median."}, "notes": ["The parameters are for atoms at rest. Velocities are for the γ ray of 37.13 keV. The coupling is eQVzz, for the ground level's tabulated quadrupole moment Q of −543 mb (Stone, IAEA, INDC(NDS)-0833, 2021).", "The isomer shift is against InSb, from the density at the nucleus by a straight line that is fitted to the measured shifts of 16 sites. In our tests that line put InSb itself at +0.47 mm/s, and not at zero. How well it ranks similar crystals hasn't been tested.", "Spin–orbit coupling is left out, which can move the gradients at and beside Pt and Sb. In our tests it moved some heavy elements' by next to nothing, and Bi's in Bi₂Se₃ by over half."], "caution": "The crystal's structure or ground state is in some doubt; see the notes after the results.", "values": {"sites": {"Sb": {"isomer_shift_mm_per_s": 0.57, "quadrupole_coupling_mm_per_s": -6.25, "Vzz_1e21_V_per_m2": 14.3, "asymmetry": 0, "Vzz_axis": "along c (towards a neighbouring Sb)"}}}, "structure": {"cell": {"a": 4.746, "c": 10.719}, "sites": [["Sr", "2a", 0, 0, 0], ["Pt", "4d", 0, 0.5, 0.25], ["Sb", "4e", 0, 0, 0.3625]], "relaxed_in": "r²SCAN", "starting_structure": "a guess, made by putting other elements into another crystal's structure, and relaxing or resizing it with learned potentials"}, "ground_state": {"method": "r²SCAN", "program": "dft", "energy_above_hull_meV_per_atom": 100, "magnetic_order": "none"}, "notes_on_the_results": {"notes": ["By Löwdin's projections, Sb's valence shell holds 1.58 s and 3.41 p electrons, of which the p orbital along the axis of Vzz holds 1.01 electrons, and the two across it 1.20 each on average. These counts move charge from anions to cations, so they compare only between sites with like neighbours, and to about 0.03 electron. In our tests an imbalance of under 0.2 electron followed the gradient poorly. In a few test crystals an s electron was worth about −19 mm/s of shift, and a p electron +1.", "The remaining notes are on the crystal's structure and ground state.", "Another structure of this formula, one built by analogy with a form of SrPd₂Sb₂, in space group P4/nmm, lies 98 meV per atom below the crystal."]}, "run_times": {"this_property": ["r²SCAN single point with electric field gradients, 2 runs (5 atoms): 15 s (3,456 k-points) and 41 s (1,600 k-points) on 4 vCPUs.", "r²SCAN single point (5 atoms, 864 k-points): 10 s on 4 vCPUs (AMD EPYC).", "Together these used 4.4 vCPU-minutes."]}}